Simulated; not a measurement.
{"formula": "BeGeSb2", "space_group": "I-42d", "property": "Seebeck coefficient against doping and temperature", "of": {"carriers": "holes"}, "method": {"name": "Boltzmann equation at a constant relaxation time, on HSE06's bands with spin–orbit coupling, as our own script fitted them to its levels and r²SCAN's", "program": "The DFT code and BoltzTraP2 26.3.1", "known_error": "In our tests on five undoped semimetals at 300 K, it had the wrong sign in two, and missed the measured coefficients by 8 to 79 μV/K, while it gave another, Fe₂VAl, a false gap of about 1 eV. In later tests with the DFT code on ScAs and WSi₂, whose bands overlap by over 1 eV, it had the right signs, and missed their small coefficients by up to 7 μV/K. In our tests on 16 doped crystals with gaps under 1 eV in r²SCAN, it missed 66 measured coefficients by 20 μV/K in the median, and nine in ten by under 70."}, "notes": ["BoltzTraP2 interpolated the bands from 243 k-points that symmetry leaves distinct, and misses further points near the edges by about 2 meV.", "The undoped values hang on the gap, and the coefficient above all on the assumption that electrons and holes have the same relaxation time. At 300 K they hold only for a perfect crystal, since a real one's defects can outnumber so few carriers.", "Each mass is that of one parabolic band with as many holes and the same conductivity or Seebeck coefficient. Those are of the holes alone, and count the undoped crystal's own among them.", "The values without an axis are for grains of all orientations side by side.", "While one sign of carrier conducts, the coefficient depends on how the relaxation time changes with energy, and not on its length. The second set of values has scattering in proportion to the density of states, which in doped crystals missed measurements by more, nearly always falling short, and sometimes had the wrong sign.", "Doping only moves the Fermi level in the static crystal's bands, which is crude at 10²¹ per cm³. Phonon drag and polarons are left out, and whether the crystal can be so doped or so heated isn't calculated.", "The remaining notes are on the crystal's structure and ground state.", "With spin–orbit coupling a gap in r²SCAN+rVV10 is usually too narrow, so it needn't be nearer the real one than the gap without."], "caution": "Some of these results are doubtful; see the notes after them.", "structure": {"cell": {"a": 5.845, "c": 11.744}, "sites": [["Be", "4a", 0, 0, 0], ["Ge", "4b", 0, 0, 0.5], ["Sb", "8d", 0.22, 0.25, 0.125]], "relaxed_in": "r²SCAN+rVV10", "starting_structure": "a calculated one from the Alexandria database"}, "values": {"net_doping_per_cm3": [1e+18, 1e+19, 1e+20, 1e+21], "seebeck_coefficient_microvolt_per_K": {"300 K": [375, 196, 66, null], "600 K": [287, 286, 126, null], "900 K": [77, 257, 174, null]}, "seebeck_coefficient_with_scattering_by_density_of_states_microvolt_per_K": {"300 K": [275, 126, 30, null], "600 K": [258, 211, 69, null], "900 K": [93, 202, 105, null]}, "seebeck_coefficient_by_axis_microvolt_per_K": {"a": {"300 K": [373, 196, 66, null], "600 K": [260, 285, 126, null], "900 K": [41, 244, 174, null]}, "c": {"300 K": [380, 197, 66, null], "600 K": [349, 287, 126, null], "900 K": [171, 288, 175, null]}}, "conductivity_over_relaxation_time_1e18_per_ohm_m_s": {"300 K": [0.1, 1.0, 9.3, null], "600 K": [0.15, 0.97, 8.9, null], "900 K": [0.71, 1.1, 8.6, null]}, "conductivity_over_relaxation_time_by_axis_1e18_per_ohm_m_s": {"a": {"300 K": [0.11, 1.0, 9.5, null], "600 K": [0.16, 0.99, 9.1, null], "900 K": [0.77, 1.2, 8.7, null]}, "c": {"300 K": [0.099, 0.99, 9.0, null], "600 K": [0.14, 0.94, 8.7, null], "900 K": [0.58, 1.1, 8.3, null]}}, "undoped_seebeck_coefficient_microvolt_per_K": {"300 K": 60, "600 K": 45, "900 K": 37}, "undoped_seebeck_coefficient_with_scattering_by_density_of_states_microvolt_per_K": {"300 K": 222, "600 K": 90, "900 K": 66}, "undoped_seebeck_coefficient_by_axis_microvolt_per_K": {"a": {"300 K": -7, "600 K": -1, "900 K": 1}, "c": {"300 K": 248, "600 K": 173, "900 K": 137}}, "undoped_conductivity_over_relaxation_time_1e18_per_ohm_m_s": {"300 K": 0.0012, "600 K": 0.11, "900 K": 0.69}, "undoped_conductivity_over_relaxation_time_by_axis_1e18_per_ohm_m_s": {"a": {"300 K": 0.0013, "600 K": 0.13, "900 K": 0.76}, "c": {"300 K": 0.00091, "600 K": 0.09, "900 K": 0.55}}, "undoped_carriers_of_each_sign_per_cm3": {"300 K": 5900000000000000.0, "600 K": 6.4e+17, "900 K": 4.2e+18}, "fermi_level_below_the_valence_band_top_eV": {"300 K": [-0.03, 0.04, 0.18, null], "600 K": [-0.13, -0.02, 0.16, null], "900 K": [-0.15, -0.08, 0.13, null]}, "conductivity_mass_in_electron_masses": {"300 K": [0.27, 0.28, 0.3, null], "600 K": [0.29, 0.29, 0.32, null], "900 K": [0.31, 0.31, 0.33, null]}, "seebeck_mass_in_electron_masses": {"300 K": [0.4, 0.43, 0.48, null], "600 K": [0.46, 0.47, 0.52, null], "900 K": [0.51, 0.51, 0.55, null]}, "highest_power_factor_over_relaxation_time_1e10_W_per_m_K2_s": {"300 K": 4.6, "600 K": 15, "900 K": 33}, "doping_at_that_power_factor_per_cm3": {"300 K": 3e+19, "600 K": 8e+20, "900 K": 8e+20}, "seebeck_coefficient_at_that_power_factor_microvolt_per_K": {"300 K": 125, "600 K": 53, "900 K": 77}, "with_a_coefficient_of_at_least_100_microvolt_per_K": {"highest_power_factor_over_relaxation_time_1e10_W_per_m_K2_s": {"600 K": 14, "900 K": 32}, "doping_at_that_power_factor_per_cm3": {"600 K": 2e+20, "900 K": 4e+20}, "seebeck_coefficient_at_that_power_factor_microvolt_per_K": {"600 K": 101, "900 K": 100}}, "gap_of_these_bands_eV": 0.36}, "ground_state": {"method": "r²SCAN+rVV10", "program": "dft", "energy_above_hull_meV_per_atom": 15, "magnetic_order": "none"}, "notes_on_the_results": {"notes": ["The bands are r²SCAN's, corrected by a fit to HSE06's own levels at 53 k-points. Near the edges the fit misses a point that is left out of it by about 4 meV, on average.", "The bands have a gap of 0.36 eV, against a gap of 0.02 eV in r²SCAN with spin–orbit coupling. HSE06 was made self-consistent on a thin k-mesh, which can widen a narrow gap by about 0.05 eV.", "Within 0.3 eV of their top, the valence bands have maxima at Γ (one valley) and at Γ (one valley, 0.03 eV lower).", "The undoped crystal's own electrons and holes change the coefficient by 10 μV/K or more up to 10¹⁸ per cm³ at 600 K and up to 10¹⁹ at 900 K, and the second set's often at heavier doping and lower temperature too. Those values hang on the gap, and on giving electrons and holes the same relaxation time.", "A null Seebeck coefficient at one doping is where the Fermi level would lie over 0.5 eV beyond the gap, which wasn't calculated.", "The highest power factor is sought among the dopings of 10¹⁷ to 10²¹ per cm³ that give the coefficient the carriers' own sign, and leave the Fermi level within 0.5 eV of the gap. At 600 and 900 K it is still rising at one of those limits. At 600 and 900 K its coefficient is under 100 μV/K in size, so the carriers' own conduction of heat would leave a poor thermoelectric.", "The remaining notes are on the crystal's structure and ground state.", "In r²SCAN+rVV10, a gap as narrow as this crystal's is often half the real one, or less."]}, "run_times": {"this_property": ["r²SCAN single point, 2 runs (8 atoms): 8 s (75 k-points) and 10 s (200 k-points) on 4 vCPUs (AMD EPYC).", "r²SCAN single point with band energies, 3 runs (8 atoms, 147 k-points): from 7 s (bands at 6 k-points) to 15 s (bands at 70 k-points) on 4 vCPUs (AMD EPYC), summing to 34 s.", "r²SCAN+SOC single point with band energies, 6 runs (8 atoms, 5×5×5 k-mesh): from 8 s (bands at 14 k-points) to 29 s (bands at 112 k-points) on 16 vCPUs (AMD EPYC), summing to 1.7 min.", "Gaussian-process model of a hybrid's correction to the bands, 3 runs: 2 s each on 4 vCPUs (AMD EPYC), summing to 6 s.", "HSE06+SOC single point with band energies, 2 runs (8 atoms, 16 k-points, light settings): 2.5 min (bands at 20 k-points) and 3.1 min (bands at 28 k-points) on 16 vCPUs (AMD EPYC).", "BoltzTraP2, band interpolation and Boltzmann transport (8 atoms, 14 bands, 243 irreducible k-points): 14 s on 4 vCPUs (AMD EPYC).", "BoltzTraP2, band interpolation and search for valleys (8 atoms, 14 bands, 243 irreducible k-points): 12 s on 4 vCPUs (AMD EPYC).", "Together these used 2.0 vCPU-hours."]}}